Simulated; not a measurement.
{"material": "amorphous La₂Si₂O₇", "defect": "interstitial Pt", "method": "These results are calculated by density functional theory, in the hybrid HSE06 unless a key names another functional. The film is modelled by 6 periodic cells, with no surface, which were chosen from 8 for a low energy, a wide gap and few dangling bonds. First the learned potential PET-MAD-S 1.6 quenched them from the melt at about 70 K/ps, with springs to keep hot anions from pairing. r²SCAN then aged each by keeping whichever of over 100 local disturbances lowered it, and r²SCAN+rVV10 relaxed it to zero stress. Plain r²SCAN then relaxed its atoms once more. Each site is a random hollow of a cell. The film only relaxes about the defect, and isn't melted or annealed with it, so an impurity that was there during growth may be bonded otherwise. The search can move the defect by a bond or more, and to another place at each charge. Our plane-wave PAW DFT code relaxed each charge at fixed volume and spin, first in r²SCAN (500 eV) from distorted starts and from the neighbouring charges' structures, and then in HSE06 (450 eV) from the best of those, and at some sites also from the bond that two holes make in the cell with nothing added, at Γ. Spin–orbit coupling and zero-point motion are left out. Charged cells have Kumagai and Oba's correction, and vertical levels that of Gake et al., both in our own code, with the film's dielectric constants from perturbation theory in r²SCAN, at Γ in one to three of its cells. A carrier that is trapped away from the defect gets a point charge of its own, even in a neutral cell. Where such a neutral has one pair and no spin, the defect's point charge is shifted by the dipole of the ions' moves. With a distant carrier the correction is rough, and can be off by more than the error stated below.", "known_error": "In our tests, mostly on vacancies, H and main-group guests in oxides and nitrides, a site's thermodynamic level in HSE06 moved by 0.05 eV in VASP at the same structures (root mean square), by 0.2 in a cell four times as large, and by 0.2 with 60% more starts, which moved a mean of six sites by 0.1. Most hardly moved, and a few by 1 eV or more. Those starts moved HSE06's vertical levels by 0.4 eV, and formation energies in both HSE06 and r²SCAN by 0.2, apart from two sites in Si₃N₄. Where we compared them, HSE06's gaps of such cells lay from about 1.5 eV under measured ones (SiO₂ and AlN) to about 1 over (Nb₂O₅), so whether a level near an edge is in a real film's gap isn't settled.", "check_against_measurements": "In HSE06, eleven vertical levels in amorphous oxides were 0.9 eV from measured absorption, photoemission and detrapping energies (root mean square), which misses our bar of 0.6, though an absorption also has the attraction that these leave out. The error in a change was 1.2 eV, against 2.1 for predicting none. HSE06's thermodynamic levels in two silicate glasses failed against redox potentials in melts: under 80% of pairs were in order, and changes were worse than predicting none. A melt compensates each charge and these cells don't, and the errors follow the defect's charge, by about 1 eV for each unit.", "definitions": "A level is the Fermi level at which two relaxed charges are equal in energy, whatever barrier lies between them. A vertical level keeps the atoms of its first charge, and has no attraction between electron and hole. Each method's edges are its own highest filled and lowest empty levels of the same cell with nothing added. They can be tail states, and they and the film's own traps can lie on the miscoordinated atoms that a fast quench leaves. U is the level at which a charge gains an electron less that at which it loses one. It is given only at sites where every carrier is on or beside the defect, and the spin on the Pt changes in both steps with no bond between anions made or broken, so its mean needn't be the difference of the mean levels. A carrier counts as spread if under about half of it lies in a sphere of 15 atoms' volume. So small a cell can't hold a shallow, hydrogen-like state. A state with no unpaired electron is spin-restricted. Each method has its own state of each charge, which is the lowest that it found before any correction, except that one with a spread carrier has to be 0.7 eV lower to count, and one with a carrier trapped elsewhere 0.5 eV. Charges that weren't tried can be lower, as the film itself can trap further carriers. A bond is any contact within 0.45 Å of the covalent radii's sum that no third atom bridges at over 80°. But two cations, or two anions, that have two N or O neighbours in common count as bonded only if they share a filled orbital near the gap. Formation energies have the Fermi level at the method's own valence edge, and exchange atoms with fcc Pt. They leave out what the glass itself gained, where undoing the defect shows a gain. If the Pt held all the change, its formal valence would be the charge. An atom's spin or share is that in its Voronoi cell. Where a state lists contacts between the film's cations, two that have an N or O neighbour in common appear only if they share a filled orbital near the gap. A real bond can be missing from that list.", "charges_tried": ["+4", "+3", "+2", "+1", "0", "−1"], "site": "2 of 6", "place_angstrom": [5.54, 9.71, 7.91], "the_host_cells_atoms_by_number_of_bonds_in_r2scan": {"La": {"6": 3, "7": 6, "8": 11}, "O": {"2": 3, "3": 46, "4": 21}, "Si": {"4": 20}}, "structure_before_relaxing_made_from_the_r2scan_host": {"lattice_angstrom": [[11.827, -0.189, -0.436], [-0.199, 11.083, 0.387], [-0.418, 0.364, 11.994]], "positions_angstrom": {"La1": [1.03, 6.84, 3.81], "La2": [10.43, 5.67, 6.01], "La3": [8.43, 5.66, 9.57], "La4": [3.99, 1.27, 1.88], "La5": [2.91, 9.39, 6.31], "La6": [5.82, 4.3, 0.14], "La7": [7.05, 10.59, 5.03], "La8": [8.84, 6.11, 2.24], "La9": [1.8, 6.75, 9.69], "La10": [2.69, 10.22, 9.88], "La11": [7.77, 9.98, 1.3], "La12": [11.55, 1.12, 1.29], "La13": [2.99, 3.25, 8.86], "La14": [9.23, 2.0, 6.92], "La15": [5.1, 6.84, 8.0], "La16": [2.03, 3.06, 4.61], "La17": [10.99, 10.38, 5.57], "La18": [5.8, 3.87, 4.61], "La19": [10.89, 8.59, 11.68], "La20": [8.29, 9.49, 8.28], "O21": [2.77, 7.09, 5.68], "O22": [8.95, 10.99, 6.29], "O23": [1.11, 5.15, 5.8], "O24": [4.07, 0.0, 7.26], "O25": [2.17, 2.31, 6.85], "O26": [2.13, 4.99, 2.81], "O27": [11.23, 2.18, 9.66], "O28": [1.05, 8.43, 1.99], "O29": [6.11, 4.75, 8.75], "O30": [0.45, 8.97, 9.79], "O31": [10.27, 4.05, 8.0], "O32": [6.45, 2.63, 1.75], "O33": [5.21, 0.39, 9.42], "O34": [1.73, 1.18, 9.04], "O35": [5.89, 10.26, 2.7], "O36": [4.79, 6.58, 1.01], "O37": [1.58, 9.41, 4.34], "O38": [9.56, 0.3, 8.83], "O39": [3.09, 4.09, 12.76], "O40": [-0.1, 6.92, 8.24], "O41": [9.83, 8.36, 1.66], "O42": [7.16, 8.4, 6.33], "O43": [2.78, 8.4, 11.36], "O44": [4.95, 7.71, 3.37], "O45": [5.21, 2.36, 7.78], "O46": [7.23, 3.42, 6.64], "O47": [10.95, 10.37, 3.06], "O48": [11.35, 2.41, 3.29], "O49": [6.78, 0.2, 7.2], "O50": [1.0, 4.36, 9.55], "O51": [6.89, 7.72, 9.32], "O52": [4.47, 0.16, -0.29], "O53": [9.88, 7.75, 9.54], "O54": [4.22, 6.35, 10.51], "O55": [8.41, 6.4, 4.69], "O56": [9.17, 1.73, 11.07], "O57": [7.08, 7.73, 1.85], "O58": [10.85, 7.92, 4.13], "O59": [8.65, 9.45, 3.68], "O60": [6.31, 5.38, 2.65], "O61": [6.08, 6.04, 5.99], "O62": [8.91, 3.49, 2.67], "O63": [4.16, 2.32, 3.9], "O64": [11.52, 1.29, 6.61], "O65": [6.67, 1.3, 11.32], "O66": [3.29, 8.36, 8.47], "O67": [7.57, 3.89, 11.29], "O68": [4.69, 9.82, 4.89], "O69": [1.9, 2.44, 2.27], "O70": [10.53, 5.81, 0.51], "O71": [3.0, 5.49, 7.84], "O72": [7.98, 9.22, 11.2], "O73": [10.54, 4.64, 10.42], "O74": [7.57, 2.56, 9.08], "O75": [4.69, 2.82, 10.55], "O76": [8.45, 6.34, 7.27], "O77": [5.42, 8.64, 11.3], "O78": [10.81, 5.09, 3.42], "O79": [3.41, 9.66, 2.52], "O80": [0.43, 6.75, 11.61], "O81": [10.78, 11.03, 11.55], "O82": [7.37, 1.86, 4.06], "O83": [1.22, 10.73, 7.26], "O84": [10.42, 8.93, 7.3], "O85": [7.2, 6.57, 11.58], "O86": [9.87, 3.5, 5.2], "O87": [1.48, 11.13, 2.13], "O88": [0.69, 4.02, 0.8], "O89": [3.65, 4.54, 5.53], "O90": [8.69, 1.0, 1.83], "Si91": [10.1, 8.98, 3.14], "Si92": [1.76, 9.68, 2.75], "Si93": [4.15, 7.63, 11.54], "Si94": [7.51, 6.82, 5.98], "Si95": [6.5, 3.36, 8.05], "Si96": [2.63, 5.58, 6.24], "Si97": [6.91, 8.04, 10.94], "Si98": [-0.56, 5.61, 12.13], "Si99": [1.21, 1.16, 7.49], "Si100": [10.27, 0.93, 10.11], "Si101": [11.28, 3.74, 9.22], "Si102": [10.29, 3.56, 3.65], "Si103": [7.83, 2.18, 2.52], "Si104": [4.75, 9.32, 3.36], "Si105": [7.74, 2.42, 10.74], "Si106": [2.14, 3.92, 1.61], "Si107": [5.8, 6.87, 2.28], "Si108": [11.1, 8.06, 8.48], "Si109": [5.38, 0.68, 7.8], "Si110": [5.1, 1.28, 10.8], "Pt111": [5.54, 9.71, 7.91]}}, "gap_in_hse06_ev": 5.89, "gap_in_r2scan_ev": 4.62, "levels": [{"charges": "+4/+3", "above_valence_edge_in_hse06_ev": 1.0, "below_conduction_edge_in_hse06_ev": 4.89, "above_valence_edge_in_r2scan_ev": -0.68, "notes_on_hse06": ["Here a carrier lies mainly on the film's atoms beyond the defect's first neighbours at charge +4, in a trap that the film has anyway or that the defect made."]}, {"charges": "+3/+2", "above_valence_edge_in_hse06_ev": 0.96, "below_conduction_edge_in_hse06_ev": 4.93, "above_valence_edge_in_r2scan_ev": 0.28}, {"charges": "+2/+1", "above_valence_edge_in_hse06_ev": 3.38, "below_conduction_edge_in_hse06_ev": 2.51, "above_valence_edge_in_r2scan_ev": 2.49}, {"charges": "+1/0", "above_valence_edge_in_hse06_ev": 2.56, "below_conduction_edge_in_hse06_ev": 3.33, "above_valence_edge_in_r2scan_ev": 1.96}, {"charges": "0/−1", "above_valence_edge_in_hse06_ev": 4.85, "below_conduction_edge_in_hse06_ev": 1.04, "above_valence_edge_in_r2scan_ev": 3.74}, {"charges": "+4/+2", "above_valence_edge_in_hse06_ev": 0.98, "below_conduction_edge_in_hse06_ev": 4.91, "above_valence_edge_in_r2scan_ev": -0.2, "notes_on_hse06": ["Here a carrier lies mainly on the film's atoms beyond the defect's first neighbours at charge +4, in a trap that the film has anyway or that the defect made."]}, {"charges": "+2/0", "above_valence_edge_in_hse06_ev": 2.97, "below_conduction_edge_in_hse06_ev": 2.92, "above_valence_edge_in_r2scan_ev": 2.22}], "vertical_levels": [{"from_charge": "+3", "to_charge": "+2", "above_valence_edge_in_hse06_ev": 2.35, "below_conduction_edge_in_hse06_ev": 3.55}, {"from_charge": "+2", "to_charge": "+3", "above_valence_edge_in_hse06_ev": -0.3, "below_conduction_edge_in_hse06_ev": 6.19, "notes_on_hse06": ["Here it lies within the valence band."]}, {"from_charge": "+2", "to_charge": "+1", "above_valence_edge_in_hse06_ev": 5.54, "below_conduction_edge_in_hse06_ev": 0.35}, {"from_charge": "+1", "to_charge": "+2", "above_valence_edge_in_hse06_ev": 0.93, "below_conduction_edge_in_hse06_ev": 4.96}, {"from_charge": "+1", "to_charge": "0", "above_valence_edge_in_hse06_ev": 4.72, "below_conduction_edge_in_hse06_ev": 1.17}, {"from_charge": "0", "to_charge": "+1", "above_valence_edge_in_hse06_ev": 0.42, "below_conduction_edge_in_hse06_ev": 5.47}, {"from_charge": "−1", "to_charge": "0", "above_valence_edge_in_hse06_ev": 2.73, "below_conduction_edge_in_hse06_ev": 3.16}], "u_by_charge_in_hse06_ev": {"+2": 2.42, "+1": -0.82, "0": 2.29}, "states_in_hse06": [{"charge": "+4", "unpaired_electrons": 0, "carriers": "some trapped elsewhere in the film", "lowest_of_the_charges_tried_at_fermi_levels": "below 0.98 eV", "formation_energy_in_r2scan_ev": -1.28, "correction_included_in_hse06_ev": 2.69, "bonds_of_the_added_Pt": "O at 1.93, O at 2.01, O at 2.08, O at 2.09 Å", "new_bonds_between_anions": ["O47–O59 at 1.47 Å"], "trapped_pairs": [{"what": "two holes, in a new bond", "mainly_on": [{"atom": "O47", "from_the_added_atom_angstrom": 8.0, "bonds": "O at 1.47, La at 2.53, La at 2.58 Å"}, {"atom": "O59", "from_the_added_atom_angstrom": 7.6, "bonds": "O at 1.47, Si at 1.71, La at 2.67, La at 2.79 Å"}]}], "other_minima": [{"uncorrected_energy_over_this_in_hse06_ev": 0.96, "unpaired_electrons": 2}, {"uncorrected_energy_over_this_in_hse06_ev": 1.05, "unpaired_electrons": 0, "carriers": "on or beside the defect"}], "unpaired_electrons_tried_in_either_method": [0, 2, 4], "starts": {"HSE06": 3, "r²SCAN": 24}, "largest_force_ev_per_angstrom": 0.038, "relaxed_positions_of_atoms_that_moved_over_0.15_angstrom": {"La1": [0.73, 6.51, 3.33], "La2": [10.78, 5.67, 6.11], "La3": [8.48, 5.62, 9.33], "La4": [4.38, 1.44, 2.0], "La5": [2.78, 9.21, 6.16], "La6": [5.73, 4.35, -0.03], "La7": [6.86, 10.73, 5.19], "La8": [8.66, 5.73, 1.85], "La10": [1.59, 10.7, 11.28], "La12": [11.36, 1.04, 1.5], "La15": [5.14, 6.83, 7.85], "La19": [10.64, 8.38, 11.79], "O21": [3.57, 7.03, 5.98], "O23": [1.31, 5.53, 5.6], "O24": [4.33, -0.3, 7.18], "O26": [2.04, 4.69, 2.75], "O27": [11.06, 2.25, 9.54], "O28": [1.06, 9.06, 1.5], "O30": [0.34, 8.98, 10.18], "O31": [10.25, 4.21, 8.03], "O34": [1.68, 1.01, 9.01], "O35": [5.78, 10.38, 2.66], "O36": [4.84, 6.74, 0.83], "O37": [1.71, 8.51, 4.04], "O40": [0.05, 7.09, 8.34], "O41": [10.03, 7.59, 2.25], "O43": [3.19, 8.81, 11.01], "O44": [4.75, 7.89, 3.11], "O47": [10.08, 10.14, 3.13], "O49": [6.89, 0.28, 7.28], "O51": [7.08, 7.75, 9.34], "O52": [4.28, 0.33, -0.29], "O54": [4.4, 6.56, 10.37], "O55": [8.45, 7.01, 4.38], "O58": [10.85, 7.91, 4.78], "O59": [8.85, 9.52, 3.65], "O60": [6.18, 5.47, 2.61], "O61": [6.37, 6.05, 5.82], "O62": [8.86, 3.44, 2.81], "O66": [3.11, 8.22, 8.32], "O69": [1.99, 2.12, 2.13], "O70": [10.82, 5.63, 0.74], "O72": [8.31, 9.08, 11.45], "O76": [8.71, 6.5, 7.01], "O77": [5.78, 8.76, 11.37], "O78": [10.65, 5.11, 3.54], "O79": [3.2, 10.11, 2.63], "O80": [0.58, 6.67, 11.76], "O81": [11.01, 11.21, 11.55], "O82": [7.17, 1.82, 3.98], "O83": [1.26, 10.77, 6.95], "O84": [10.56, 9.16, 7.53], "O85": [7.41, 6.53, 11.57], "O86": [9.93, 3.49, 5.34], "O87": [0.75, 10.9, 3.48], "O88": [0.78, 3.77, 0.64], "O89": [3.7, 4.41, 5.62], "Si91": [9.63, 8.0, 3.76], "Si92": [1.6, 9.66, 2.91], "Si93": [4.43, 7.84, 11.38], "Si94": [7.65, 7.01, 5.87], "Si96": [2.83, 5.63, 6.23], "Si97": [7.19, 8.02, 10.95], "Si98": [-0.41, 5.48, 12.15], "Si104": [4.58, 9.48, 3.3], "Si106": [2.17, 3.63, 1.52], "Si108": [11.15, 8.15, 8.63], "Pt111": [3.78, 9.76, 9.26]}}, {"charge": "+3", "unpaired_electrons": 1, "carriers": "on or beside the defect", "formation_energy_in_r2scan_ev": -1.96, "correction_included_in_hse06_ev": 1.66, "bonds_of_the_added_Pt": "O at 1.83, O at 2.00, O at 2.06, O at 2.09 Å", "atoms_with_most_spin": [{"atom": "O66", "spin": 0.55, "from_the_added_atom_angstrom": 1.8, "bonds": "Pt at 1.83, La at 2.53, La at 2.63 Å"}, {"atom": "Pt111", "spin": 0.39}], "other_minima": [{"uncorrected_energy_over_this_in_hse06_ev": 2.01, "unpaired_electrons": 1, "carriers": "some trapped elsewhere in the film"}], "unpaired_electrons_tried_in_either_method": [1, 3], "starts": {"HSE06": 2, "r²SCAN": 16}, "largest_force_ev_per_angstrom": 0.032, "relaxed_positions_of_atoms_that_moved_over_0.15_angstrom": {"La1": [0.88, 6.77, 3.26], "La2": [10.64, 6.03, 5.81], "La3": [8.73, 5.63, 9.46], "La4": [4.1, 1.43, 1.98], "La5": [2.71, 9.37, 6.01], "La9": [1.57, 6.63, 9.91], "La10": [1.37, 10.82, 11.33], "La14": [9.28, 2.11, 7.13], "La15": [5.18, 6.69, 7.95], "La16": [2.0, 3.29, 4.64], "La17": [10.81, 10.67, 5.52], "La19": [10.39, 8.36, 11.62], "O21": [3.52, 7.22, 6.24], "O22": [8.81, 11.19, 6.35], "O23": [1.31, 5.78, 5.61], "O24": [4.14, -0.38, 7.24], "O25": [2.02, 2.47, 6.87], "O26": [2.49, 5.07, 3.01], "O27": [11.49, 1.74, 10.14], "O28": [1.14, 8.61, 1.36], "O29": [5.91, 4.59, 8.68], "O30": [0.25, 8.97, 10.09], "O31": [10.16, 3.74, 8.97], "O33": [5.0, 0.24, 9.46], "O34": [1.81, 0.99, 8.94], "O36": [4.72, 6.75, 0.96], "O37": [1.69, 9.03, 3.89], "O39": [3.44, 4.06, 13.0], "O43": [3.02, 8.77, 11.08], "O45": [5.08, 2.17, 7.74], "O46": [7.14, 3.27, 6.65], "O48": [11.27, 2.3, 3.51], "O49": [6.72, 0.06, 7.26], "O50": [1.01, 4.14, 9.96], "O52": [4.17, 0.34, -0.3], "O53": [9.7, 7.89, 9.32], "O56": [9.03, 1.52, 11.09], "O59": [8.77, 9.57, 3.82], "O61": [6.25, 5.94, 6.0], "O62": [8.88, 3.48, 2.92], "O63": [4.01, 2.48, 3.94], "O64": [11.46, 1.27, 6.82], "O65": [6.5, 1.22, 11.32], "O66": [2.55, 8.46, 8.47], "O68": [4.48, 10.05, 4.69], "O69": [1.7, 2.8, 2.07], "O70": [11.07, 5.81, 1.04], "O71": [2.72, 5.57, 8.03], "O73": [10.99, 3.79, 11.55], "O74": [7.39, 2.36, 9.07], "O76": [8.64, 6.25, 7.19], "O77": [5.63, 8.61, 11.35], "O79": [3.49, 9.71, 2.21], "O80": [-0.68, 6.34, 10.97], "O81": [10.67, 10.73, 11.63], "O82": [7.17, 1.79, 4.01], "O83": [1.23, 11.01, 6.76], "O84": [10.56, 9.12, 7.27], "O85": [7.61, 6.61, 11.56], "O86": [9.99, 3.65, 5.45], "O87": [1.53, 11.18, 1.92], "O88": [1.62, 5.16, 0.6], "O89": [3.67, 4.57, 5.84], "Si92": [1.84, 9.65, 2.4], "Si93": [4.26, 7.76, 11.46], "Si95": [6.38, 3.2, 8.04], "Si96": [2.75, 5.8, 6.38], "Si97": [7.08, 8.01, 10.89], "Si98": [-0.42, 5.52, 12.33], "Si100": [10.19, 0.72, 10.24], "Si101": [11.4, 3.37, 9.94], "Si102": [10.27, 3.53, 3.87], "Si104": [4.71, 9.41, 3.23], "Si105": [7.63, 2.29, 10.71], "Si106": [2.47, 4.18, 1.65], "Si110": [4.93, 1.28, 10.79], "Pt111": [3.57, 9.72, 9.33]}}, {"charge": "+2", "unpaired_electrons": 0, "carriers": "on or beside the defect", "lowest_of_the_charges_tried_at_fermi_levels": "above 0.98 eV and below 2.97 eV", "formation_energy_in_r2scan_ev": -1.69, "correction_included_in_hse06_ev": 0.86, "bonds_of_the_added_Pt": "O at 1.92, O at 2.00, O at 2.08, O at 2.12 Å", "unpaired_electrons_tried_in_either_method": [0, 2], "starts": {"HSE06": 1, "r²SCAN": 17}, "largest_force_ev_per_angstrom": 0.018, "relaxed_positions_of_atoms_that_moved_over_0.15_angstrom": {"La1": [0.97, 6.73, 3.23], "La2": [10.64, 5.97, 5.75], "La3": [8.82, 5.72, 9.46], "La4": [4.19, 1.33, 2.04], "La5": [2.68, 9.31, 6.16], "La9": [1.66, 6.75, 9.78], "La10": [1.51, 10.77, 11.27], "La14": [9.26, 2.17, 7.15], "La16": [1.99, 3.2, 4.64], "La17": [10.79, 10.82, 5.47], "La19": [10.4, 8.44, 11.59], "O21": [3.47, 7.13, 6.01], "O22": [8.8, 11.27, 6.35], "O23": [1.27, 5.65, 5.57], "O24": [4.18, -0.4, 7.27], "O25": [2.03, 2.5, 6.9], "O26": [2.57, 4.99, 3.05], "O27": [11.52, 1.85, 10.14], "O28": [1.14, 8.64, 1.38], "O29": [5.67, 4.58, 8.61], "O30": [0.32, 9.05, 9.99], "O31": [10.23, 3.84, 8.92], "O33": [5.03, 0.31, 9.48], "O34": [1.79, 1.02, 8.95], "O37": [1.68, 8.98, 3.93], "O39": [3.4, 3.95, 13.02], "O40": [-0.06, 7.13, 8.17], "O41": [9.7, 8.45, 1.68], "O43": [3.09, 8.72, 11.12], "O45": [5.08, 2.16, 7.72], "O46": [7.12, 3.32, 6.65], "O47": [11.13, 10.29, 3.03], "O48": [11.2, 2.16, 3.54], "O49": [6.75, 0.09, 7.3], "O50": [1.07, 4.23, 9.95], "O52": [4.25, 0.31, -0.25], "O53": [9.76, 7.96, 9.27], "O58": [10.87, 7.7, 3.89], "O59": [8.85, 9.57, 3.9], "O61": [6.23, 5.98, 6.02], "O62": [8.86, 3.42, 2.88], "O63": [4.0, 2.41, 3.95], "O64": [11.46, 1.35, 6.82], "O66": [2.94, 8.2, 8.39], "O68": [4.49, 9.94, 4.79], "O69": [1.58, 2.82, 2.09], "O70": [11.11, 5.92, 1.02], "O71": [2.72, 5.55, 7.93], "O72": [8.09, 9.39, 11.04], "O73": [11.0, 3.92, 11.5], "O74": [7.38, 2.48, 9.07], "O76": [8.67, 6.23, 7.17], "O77": [5.72, 8.54, 11.41], "O78": [10.91, 4.89, 3.45], "O79": [3.49, 9.66, 2.28], "O80": [-0.57, 6.47, 10.97], "O81": [10.7, 10.83, 11.63], "O82": [7.14, 1.77, 4.0], "O83": [1.21, 11.07, 6.75], "O84": [10.58, 9.22, 7.21], "O85": [7.93, 6.79, 11.55], "O86": [9.95, 3.63, 5.41], "O87": [1.58, 11.19, 2.01], "O88": [1.65, 5.2, 0.69], "O89": [3.66, 4.49, 5.78], "Si92": [1.83, 9.65, 2.46], "Si93": [4.32, 7.71, 11.47], "Si95": [6.32, 3.25, 8.02], "Si96": [2.74, 5.74, 6.28], "Si97": [7.18, 8.06, 10.85], "Si98": [-0.36, 5.63, 12.32], "Si100": [10.23, 0.81, 10.23], "Si101": [11.45, 3.47, 9.92], "Si102": [10.25, 3.45, 3.84], "Si106": [2.46, 4.13, 1.69], "Si108": [11.12, 8.28, 8.4], "Pt111": [3.67, 9.68, 9.37]}}, {"charge": "+1", "unpaired_electrons": 1, "carriers": "on or beside the defect", "formation_energy_in_r2scan_ev": 0.8, "correction_included_in_hse06_ev": 0.33, "bonds_of_the_added_Pt": "O at 1.96, O at 2.10, O at 2.29, La at 3.08 Å", "atoms_with_most_spin": [{"atom": "Pt111", "spin": 0.68}, {"atom": "O24", "spin": 0.18, "from_the_added_atom_angstrom": 2.3, "bonds": "Si at 1.59, Pt at 2.29, La at 2.42 Å"}], "unpaired_electrons_tried_in_either_method": [1, 3], "starts": {"HSE06": 1, "r²SCAN": 19}, "largest_force_ev_per_angstrom": 0.042, "relaxed_positions_of_atoms_that_moved_over_0.15_angstrom": {"La1": [0.96, 6.73, 3.28], "La2": [10.6, 5.96, 5.79], "La3": [8.57, 5.68, 9.44], "La4": [4.12, 1.37, 1.97], "La5": [2.78, 9.35, 6.23], "La6": [5.95, 4.28, 0.04], "La9": [1.66, 6.77, 9.75], "La10": [1.7, 10.51, 11.19], "La14": [9.28, 2.11, 7.13], "La17": [10.78, 10.7, 5.48], "La19": [10.41, 8.47, 11.59], "O21": [3.45, 7.1, 6.0], "O22": [8.8, 11.21, 6.33], "O23": [1.26, 5.58, 5.61], "O24": [4.07, 0.1, 6.97], "O25": [2.0, 2.43, 6.89], "O26": [2.55, 4.99, 3.05], "O27": [11.43, 1.92, 10.01], "O28": [1.08, 8.67, 1.48], "O30": [0.28, 9.03, 9.92], "O31": [10.15, 3.94, 8.87], "O33": [5.07, 0.45, 9.32], "O34": [1.76, 0.97, 8.97], "O37": [1.7, 8.98, 4.01], "O39": [3.42, 3.99, 12.99], "O40": [-0.12, 7.1, 8.17], "O47": [11.1, 10.28, 3.01], "O48": [11.24, 2.2, 3.5], "O50": [1.0, 4.27, 9.91], "O52": [4.29, 0.3, -0.36], "O53": [9.68, 7.94, 9.32], "O56": [9.1, 1.52, 11.1], "O58": [10.85, 7.73, 3.93], "O59": [8.8, 9.55, 3.84], "O62": [8.88, 3.43, 2.87], "O63": [4.03, 2.39, 3.91], "O64": [11.45, 1.27, 6.81], "O66": [3.05, 8.18, 8.38], "O68": [4.53, 9.9, 4.76], "O69": [1.63, 2.8, 2.05], "O70": [11.08, 5.93, 1.01], "O71": [2.8, 5.45, 7.93], "O73": [10.95, 3.97, 11.45], "O74": [7.48, 2.43, 9.09], "O76": [8.63, 6.31, 7.18], "O78": [10.89, 4.93, 3.47], "O79": [3.46, 9.66, 2.26], "O80": [-0.5, 6.56, 10.99], "O81": [10.82, 10.83, 11.58], "O82": [7.17, 1.81, 4.01], "O83": [1.15, 10.94, 6.8], "O84": [10.45, 9.13, 7.21], "O85": [7.5, 6.61, 11.54], "O86": [9.98, 3.61, 5.41], "O87": [1.58, 11.23, 2.19], "O88": [1.64, 5.19, 0.7], "O89": [3.67, 4.46, 5.72], "Si92": [1.81, 9.66, 2.55], "Si96": [2.75, 5.69, 6.28], "Si98": [-0.37, 5.66, 12.3], "Si100": [10.28, 0.78, 10.2], "Si101": [11.36, 3.54, 9.87], "Si102": [10.27, 3.46, 3.83], "Si106": [2.47, 4.15, 1.67], "Si108": [11.03, 8.22, 8.4], "Si109": [5.32, 0.78, 7.68], "Pt111": [3.89, 9.77, 9.15]}}, {"charge": "0", "unpaired_electrons": 0, "carriers": "on or beside the defect", "lowest_of_the_charges_tried_at_fermi_levels": "above 2.97 eV and below 4.85 eV", "formation_energy_in_r2scan_ev": 2.76, "bonds_of_the_added_Pt": "O at 2.02, O at 2.07, La at 2.90, La at 2.90, La at 2.94, La at 2.95 Å", "other_minima": [{"uncorrected_energy_over_this_in_hse06_ev": 0.29, "unpaired_electrons": 0}], "unpaired_electrons_tried_in_either_method": [0, 2], "starts": {"HSE06": 2, "r²SCAN": 20}, "largest_force_ev_per_angstrom": 0.02, "relaxed_positions_of_atoms_that_moved_over_0.15_angstrom": {"La2": [10.44, 5.52, 6.04], "La4": [4.11, 1.26, 2.08], "La5": [2.96, 9.39, 6.11], "La7": [7.17, 10.69, 4.68], "La10": [2.55, 10.14, 9.75], "La11": [7.84, 10.0, 1.16], "La12": [11.79, 1.08, 1.28], "O24": [4.59, -0.22, 7.09], "O27": [11.27, 2.19, 9.89], "O28": [0.97, 8.41, 1.86], "O31": [10.35, 3.91, 8.02], "O33": [4.84, 0.52, 9.47], "O35": [5.92, 10.23, 2.43], "O37": [1.74, 9.16, 4.14], "O38": [9.73, 0.3, 8.84], "O42": [7.35, 8.39, 6.19], "O44": [5.14, 7.84, 3.46], "O49": [7.08, 0.5, 7.82], "O52": [4.4, 0.42, -0.12], "O63": [4.16, 2.51, 3.97], "O65": [6.59, 1.34, 11.19], "O66": [3.09, 8.37, 8.43], "O68": [4.4, 10.3, 4.39], "O74": [7.65, 2.77, 9.1], "O75": [4.64, 2.98, 10.53], "O79": [3.45, 9.3, 2.12], "O82": [7.24, 1.96, 4.07], "O87": [1.67, 11.08, 2.21], "O90": [8.48, 0.93, 1.98], "Si92": [1.88, 9.54, 2.56], "Si104": [4.72, 9.38, 3.1], "Si109": [5.53, 0.75, 7.98], "Si110": [4.97, 1.43, 10.86], "Pt111": [5.76, 9.44, 6.88]}}, {"charge": "−1", "unpaired_electrons": 1, "carriers": "on or beside the defect", "lowest_of_the_charges_tried_at_fermi_levels": "above 4.85 eV", "formation_energy_in_r2scan_ev": 6.5, "correction_included_in_hse06_ev": -0.09, "bonds_of_the_added_Pt": "O at 2.16, La at 2.69, Si at 2.84, La at 3.50 Å", "atoms_with_most_spin": [{"atom": "Pt111", "spin": 0.54}, {"atom": "O66", "spin": 0.13, "from_the_added_atom_angstrom": 2.2, "bonds": "Pt at 2.16, La at 2.28, La at 2.46, La at 2.48 Å"}], "other_minima": [{"uncorrected_energy_over_this_in_hse06_ev": 0.06, "unpaired_electrons": 1}], "unpaired_electrons_tried_in_either_method": [1], "starts": {"HSE06": 2, "r²SCAN": 20}, "largest_force_ev_per_angstrom": 0.032, "relaxed_positions_of_atoms_that_moved_over_0.15_angstrom": {"La1": [0.92, 6.82, 3.36], "La2": [10.63, 5.96, 5.83], "La3": [8.65, 5.66, 9.48], "La5": [2.86, 9.57, 6.32], "La6": [5.96, 4.27, 0.08], "La7": [6.89, 10.58, 5.12], "La9": [1.65, 6.76, 9.76], "La10": [2.29, 10.3, 10.33], "La14": [9.21, 2.05, 7.11], "La15": [5.16, 6.71, 7.9], "La16": [2.03, 3.21, 4.55], "La17": [10.74, 10.58, 5.52], "La19": [10.53, 8.52, 11.64], "La20": [8.08, 9.55, 8.3], "O21": [3.43, 7.22, 6.18], "O22": [8.74, 11.12, 6.37], "O23": [1.27, 5.71, 5.61], "O24": [4.02, 0.54, 6.6], "O25": [1.72, 2.78, 6.82], "O26": [2.45, 5.05, 2.96], "O27": [11.43, 1.82, 10.06], "O28": [1.0, 8.66, 1.67], "O29": [6.36, 4.8, 8.74], "O30": [0.19, 9.07, 10.04], "O31": [10.16, 3.83, 8.85], "O33": [4.71, 0.7, 9.22], "O34": [1.77, 1.08, 8.69], "O36": [4.87, 6.44, 0.98], "O37": [1.76, 8.99, 4.11], "O39": [3.45, 4.01, 13.0], "O40": [-0.16, 7.1, 8.26], "O41": [9.74, 8.27, 1.77], "O43": [2.78, 8.24, 11.43], "O45": [5.14, 2.59, 7.7], "O48": [11.3, 2.29, 3.47], "O49": [6.66, 0.39, 7.22], "O50": [1.0, 4.19, 9.89], "O51": [7.02, 7.53, 9.42], "O52": [4.29, 0.35, -0.37], "O53": [9.64, 7.96, 9.38], "O55": [8.53, 6.47, 4.62], "O56": [9.05, 1.64, 11.06], "O59": [8.7, 9.53, 3.81], "O61": [6.26, 5.95, 5.92], "O62": [8.91, 3.44, 2.88], "O63": [4.03, 2.45, 3.83], "O64": [11.33, 1.23, 6.78], "O65": [6.51, 1.28, 11.15], "O66": [2.5, 8.8, 8.63], "O68": [4.57, 9.87, 4.74], "O69": [1.66, 2.81, 1.96], "O70": [11.15, 5.87, 1.01], "O71": [2.78, 5.5, 7.94], "O73": [10.95, 3.94, 11.42], "O75": [4.63, 3.0, 10.52], "O76": [8.65, 6.25, 7.17], "O77": [5.52, 8.47, 11.4], "O79": [3.43, 9.71, 2.28], "O80": [-0.53, 6.53, 10.96], "O81": [10.51, 10.87, 11.83], "O82": [7.23, 1.77, 4.01], "O83": [1.15, 11.28, 6.48], "O84": [10.45, 9.14, 7.28], "O85": [7.53, 6.55, 11.73], "O86": [9.99, 3.6, 5.42], "O87": [1.54, 11.27, 2.47], "O88": [1.69, 5.15, 0.52], "O89": [3.66, 4.59, 5.67], "Si96": [2.74, 5.79, 6.3], "Si97": [7.02, 7.93, 11.0], "Si98": [-0.34, 5.63, 12.26], "Si99": [1.1, 1.33, 7.24], "Si100": [10.2, 0.77, 10.27], "Si101": [11.37, 3.44, 9.86], "Si102": [10.29, 3.51, 3.85], "Si106": [2.47, 4.18, 1.6], "Si108": [10.99, 8.23, 8.49], "Si109": [5.18, 0.87, 7.61], "Si110": [4.93, 1.43, 10.68], "Pt111": [4.62, 9.22, 8.7]}}]}